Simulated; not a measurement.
{"formula": "NaTlIBr", "space_group": "R3m", "property": "Bader charges", "method": {"name": "r²SCAN+rVV10, with Bader's analysis of the density", "program": "our DFT code", "known_error": "In our tests on over 100 crystals, our DFT code's and VASP's mean charges of an element differed by 0.01 e in the median, and by about 0.3 e at most, in perchlorates, where our DFT code's match a calculation with all the electrons."}, "notes": ["A Bader charge is not an oxidation state: in a salt it's usually smaller, and in an alloy it also counts how the atoms share the space.", "Our own script averages the atoms' charges, and gives any maximum of the density on a bond between two like atoms of a non-metal or metalloid to those atoms.", "The values leave out spin–orbit coupling.", "The remaining notes are on the crystal's structure and ground state.", "Without spin–orbit coupling, the gap in r²SCAN+rVV10 of a halide of Tl or Pb is typically about 10% too narrow.", "With spin–orbit coupling a gap in r²SCAN+rVV10 is usually too narrow, so it needn't be nearer the real one than the gap without."], "structure": {"cell": {"a": 4.407, "c": 24.01}, "sites": [["Na", "3a", 0, 0, 0], ["Tl", "3a", 0, 0, 0.1569], ["I", "3a", 0, 0, 0.5856], ["Br", "3a", 0, 0, 0.3978]], "relaxed_in": "r²SCAN+rVV10", "starting_structure": "a calculated one from the Alexandria database"}, "values": {"mean_charges_e": {"Na": 0.87, "Tl": 0.62, "I": -0.7, "Br": -0.79}, "mean_basin_volumes_Å3": {"Na": 9.9, "Tl": 33.5, "I": 49.2, "Br": 42.0}}, "ground_state": {"method": "r²SCAN+rVV10", "program": "our DFT code", "energy_above_hull_meV_per_atom": 68, "magnetic_order": "none"}, "run_times": {"this_property": ["Our DFT code, r²SCAN+rVV10 single point with Bader charges (4 atoms, 338 k-points): 19 s on 4 vCPUs (Intel Xeon)."]}}